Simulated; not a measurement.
{"what": "Decomposition of vtms in the gas", "formula": "SiC5H12", "abbreviations": {"vtms": "vinyltrimethylsilane, SiC5H12"}, "about": "The first step by which one uncharged molecule falls into two, in the gas, which competes with atomic layer deposition. Routes of several steps, chains of radicals, reactions between molecules and those on surfaces weren't searched, and any of them can be far faster. The molecule is a precursor, a co-reactant or a possible by-product of a cycle that deposits a conductor, and may never have been made. Formulas show which atoms are joined, and no multiple bonds.", "method": {"program": "The DFT code, in Gaussian basis sets, with all electrons and scalar relativity (X2C), but for the values that are marked as in plane waves.", "search": "The learned potential OrbMol-v2 searched each species' shapes, conformers and spins. It also ranked the breaking of every bond outside a ring, and the usual eliminations, in which an atom or group moves through a ring of up to six to another that then leaves. It sought the saddles of up to six with low products. DFT followed the loss of each ligand from a metal, and what the potential found likeliest of the rest. Retro-ene steps, those that break two bonds of a ring, and most within one alkyl group weren't searched.", "structures": "The lowest few forms of each low spin, and the saddles, were relaxed in PBE0-D3(BJ), which also gave the harmonic vibrations. That used x2c-TZVPPall on C and H, and the energies' basis on other atoms.", "energies": "Single points on those structures, each with a search for lower electronic states, in x2c-TZVPPall (quadruple zeta from K on) with added diffuse functions, and with no counterpoise correction. Open shells are unrestricted, and so is a singlet where that lowers it. Each species has the spin that is lowest in ωB97M-V, which is the main method, and a saddle has the molecule's. ωB97M(2) is a double hybrid, which can fail badly for a partly filled d shell.", "CCSD(T)": "On restricted Hartree–Fock orbitals, in x2c-TZVPPall, plus MP2's change on going to x2c-QZVPPall with added diffuse functions. Hf to Hg instead have cc-pwCVTZ-PP and cc-pwCVQZ-PP, with core potentials. The valence is correlated, with any shells just under it. It isn't extrapolated to a complete basis.", "plane_waves": "Four functionals that are used on metals' surfaces are shown for comparison, and enter no rate. They are PAW single points on the same structures and spins, with 10 Å or more between periodic images, and cutoffs centred on 510 or 570 eV. RPBE has no dispersion, and optB88-vdW is close kin to rev-vdW-DF2, so their agreement shows little.", "thermal_terms": "An ideal gas of rigid rotors with unscaled harmonic vibrations, in one conformer. The entropy of modes under about 100 cm⁻¹ is damped by Grimme's formula. All the methods share these terms, and the spin–orbit shift.", "charges_and_bond_orders": "Intrinsic charges come from the DFT code's own form of intrinsic atomic orbitals, and bond orders are Wiberg–Mayer indices in similar orbitals.", "rates": "A channel with a saddle has transition-state theory's rate, with no tunnelling. One without is a rough ceiling, as no path was calculated: the equilibrium constant, times the rate at which its products would rejoin at every collision of hard spheres 5 Å across. That ceiling and kT/h cap every channel. A barrier to rejoining, a change of spin or the need to line up can make the real rate lower by powers of ten. Each is then slowed to 100 Pa of N2 by Lindemann and Hinshelwood's formula, with strong collisions and harmonic states. They're forward rates alone, and an error of 10 kJ/mol changes one 8-fold at 300 °C. The shared entropies' error can be tenfold too, and isn't in the spread."}, "check_against_measurements": "On 36 measured main-group bond enthalpies (nearly all to H, halogens or alkyls, and none of them to Ga or In), ωB97M-V is off by a mean of 10 kJ/mol (3.1%), and passes the marks that were set beforehand. A check on 9 measured activation energies (of β-hydride elimination from alkyls of B, Al and Ga, and of the decay of SiH4, Si2H6 and GeH4) missed its marks, as only 5 gave a saddle in PBE0. With ωB97M-V added for such saddles, 9 of the same cases give one, and ωB97M-V is off by a mean of 10 kJ/mol (6.3%), and most on Si2H6, whose saddle lies under its products. Its changes between like molecules are 83% off, and too few are clear for a verdict. Against 5 measured rates of silanes' and aluminium alkyls' eliminations at high pressure, the rates were off by a mean factor of 18.1 in ωB97M-V, 19.8 in PBE0-D3(BJ) and 86.0 in r²SCAN-D4. As free-energy barriers, in ωB97M-V, 8 differences between them of over 0.2 eV (0.68 on average) were 29% off, and 100% had the right sign. So ωB97M-V missed our pass mark (tenfold, with differences under 50% off and 85% right in sign). No transition metal's rate was checked, nor the slowing at low pressure.", "searched": {"starts_of_the_molecule": 32, "channels_ranked_by_the_learned_potential": 11, "saddles_sought": 5, "saddles_that_it_found": 4}, "doubts": ["A molecule with a ring or a multiple bond often falls apart fastest by a shift of hydrogen, a retro-ene step or its ring's opening, which the total lacks.", "Some of these results are doubtful; see the notes after them."], "channels": [{"reaction": "vtms → Si(CH3)2(CHCH2) + CH3", "how": "a covalent bond breaks", "products_less_the_molecule": {"enthalpy_at_298_K_kJ_per_mol": {"ωB97M-V": 387.5, "PBE0-D3(BJ)": 362.9, "r²SCAN-D4": 344.6, "ωB97M(2)": 386.4, "CCSD(T)": 377.4}, "agreement": "They agree on its sign, and span 43 kJ/mol, or 11% of ωB97M-V's.", "the_same_in_plane_waves": {"rev-vdW-DF2": 358.0, "r²SCAN+rVV10": 346.0, "optB88-vdW": 354.9, "RPBE": 326.1}, "PBE0-D3(BJ)_entropy_at_298_K_and_1_bar_J_per_mol_K": 171}, "ceiling_on_the_forward_rate_at_300_°C": {"log10_per_s_in_100_Pa_of_N2": {"ωB97M-V": -16.4, "PBE0-D3(BJ)": -14.1, "r²SCAN-D4": -12.5, "ωB97M(2)": -16.3, "CCSD(T)": -15.4}, "in_ωB97M-V": {"at_high_pressure": {"log10_per_s": -16.4, "Arrhenius_energy_kJ_per_mol": 386, "log10_of_the_prefactor_per_s": 18.8}, "log10_of_the_share_of_10_Pa_of_this_reactant_that_this_step_alone_would_split_at_equilibrium": -11.2}}}, {"reaction": "vtms → Si(CH3)3 + CH2CH", "how": "a covalent bond breaks", "products_less_the_molecule": {"enthalpy_at_298_K_kJ_per_mol": {"ωB97M-V": 426.5, "PBE0-D3(BJ)": 402.3, "r²SCAN-D4": 386.4, "ωB97M(2)": 426.2, "CCSD(T)": 418.2}, "agreement": "They agree on its sign, and span 40 kJ/mol, or 9% of ωB97M-V's.", "the_same_in_plane_waves": {"rev-vdW-DF2": 395.8, "r²SCAN+rVV10": 387.5, "optB88-vdW": 394.7, "RPBE": 360.7}, "PBE0-D3(BJ)_entropy_at_298_K_and_1_bar_J_per_mol_K": 176}, "ceiling_on_the_forward_rate_at_300_°C": {"log10_per_s_in_100_Pa_of_N2": {"ωB97M-V": -19.7, "PBE0-D3(BJ)": -17.5, "r²SCAN-D4": -16.0, "ωB97M(2)": -19.6, "CCSD(T)": -18.9}, "in_ωB97M-V": {"at_high_pressure": {"log10_per_s": -19.7, "Arrhenius_energy_kJ_per_mol": 425, "log10_of_the_prefactor_per_s": 19.0}, "log10_of_the_share_of_10_Pa_of_this_reactant_that_this_step_alone_would_split_at_equilibrium": -12.8}}}, {"reaction": "vtms → Si(CH2)(CH3)2 + C2H4", "how": "H moves from C to C through a ring of 4 atoms, and the bond between that C and Si breaks", "products_less_the_molecule": {"enthalpy_at_298_K_kJ_per_mol": {"ωB97M-V": 221.0, "PBE0-D3(BJ)": 225.8, "r²SCAN-D4": 220.3, "ωB97M(2)": 221.3, "CCSD(T)": 217.2}, "agreement": "They agree on its sign, and span 9 kJ/mol, or 4% of ωB97M-V's.", "the_same_in_plane_waves": {"rev-vdW-DF2": 204.8, "r²SCAN+rVV10": 222.1, "optB88-vdW": 206.5, "RPBE": 180.9}, "PBE0-D3(BJ)_entropy_at_298_K_and_1_bar_J_per_mol_K": 150}, "saddle": {"notes": "It's the lowest of 24 tries with the learned potential, refined in PBE0-D3(BJ). Only the potential's own saddle, which lies close by, was followed downhill to both sides.", "over_the_molecule": {"enthalpy_at_298_K_kJ_per_mol": {"ωB97M-V": 356.5, "PBE0-D3(BJ)": 343.5, "r²SCAN-D4": 334.4, "ωB97M(2)": 361.3, "CCSD(T)": 360.2}, "agreement": "They agree on its sign, and span 27 kJ/mol, or 8% of ωB97M-V's.", "the_same_in_plane_waves": {"rev-vdW-DF2": 321.0, "r²SCAN+rVV10": 333.5, "optB88-vdW": 326.9, "RPBE": 321.8}, "PBE0-D3(BJ)_entropy_at_298_K_and_1_bar_J_per_mol_K": 5}, "in_PBE0-D3(BJ)": {"imaginary_wavenumber_cm⁻¹": 1193, "breaking": [{"bond": "C–H", "length_Å": 1.793, "PBE0_order": 0.21}, {"bond": "Si–C", "length_Å": 2.208, "PBE0_order": 0.26}], "forming": [{"bond": "C–H", "length_Å": 1.289, "PBE0_order": 0.47}], "atoms_Å": "C 0.000 0.000 0.000; H -0.696 -0.769 -0.322; H 0.427 0.616 -0.787; C 0.340 0.191 1.274; H -0.054 -0.463 2.048; Si 1.032 2.155 2.008; C 2.749 1.869 1.879; H 3.326 2.271 1.054; H 1.546 0.626 1.406; H 3.330 1.517 2.724; C 0.187 3.279 0.789; H -0.882 3.083 0.710; H 0.330 4.309 1.130; H 0.639 3.195 -0.200; C 0.161 2.035 3.647; H 0.299 2.981 4.177; H -0.909 1.851 3.541; H 0.599 1.245 4.259"}}, "forward_rate_at_300_°C": {"log10_per_s_in_100_Pa_of_N2": {"ωB97M-V": -19.1, "PBE0-D3(BJ)": -18.0, "r²SCAN-D4": -17.1, "ωB97M(2)": -19.6, "CCSD(T)": -19.5}, "in_ωB97M-V": {"at_high_pressure": {"log10_per_s": -19.1, "Arrhenius_energy_kJ_per_mol": 362, "log10_of_the_prefactor_per_s": 13.8}, "log10_of_the_share_of_10_Pa_of_this_reactant_that_this_step_alone_would_split_at_equilibrium": -4.1}}}, {"reaction": "vtms → Si(CH2)(CH3)(CHCH2) + CH4", "how": "H moves from C to C through a ring of 4 atoms, and the bond between that C and Si breaks", "products_less_the_molecule": {"enthalpy_at_298_K_kJ_per_mol": {"ωB97M-V": 208.0, "PBE0-D3(BJ)": 208.7, "r²SCAN-D4": 199.6, "ωB97M(2)": 206.0, "CCSD(T)": 201.5}, "agreement": "They agree on its sign, and span 9 kJ/mol, or 4% of ωB97M-V's.", "the_same_in_plane_waves": {"rev-vdW-DF2": 185.0, "r²SCAN+rVV10": 201.7, "optB88-vdW": 185.8, "RPBE": 164.6}, "PBE0-D3(BJ)_entropy_at_298_K_and_1_bar_J_per_mol_K": 139}, "saddle": {"notes": "It's the lowest of 32 tries with the learned potential, refined in PBE0-D3(BJ). Only the potential's own saddle, which lies close by, was followed downhill to both sides.", "over_the_molecule": {"enthalpy_at_298_K_kJ_per_mol": {"ωB97M-V": 367.7, "PBE0-D3(BJ)": 355.6, "r²SCAN-D4": 350.0, "ωB97M(2)": 373.0, "CCSD(T)": 372.3}, "agreement": "They agree on its sign, and span 23 kJ/mol, or 6% of ωB97M-V's.", "the_same_in_plane_waves": {"rev-vdW-DF2": 337.3, "r²SCAN+rVV10": 349.2, "optB88-vdW": 344.3, "RPBE": 338.6}, "PBE0-D3(BJ)_entropy_at_298_K_and_1_bar_J_per_mol_K": 6}, "in_PBE0-D3(BJ)": {"imaginary_wavenumber_cm⁻¹": 1438, "breaking": [{"bond": "C–H", "length_Å": 1.718, "PBE0_order": 0.24}, {"bond": "Si–C", "length_Å": 2.216, "PBE0_order": 0.26}], "forming": [{"bond": "C–H", "length_Å": 1.339, "PBE0_order": 0.42}], "atoms_Å": "C 0.000 0.000 0.000; H -0.415 -0.956 -0.304; H 1.080 0.107 -0.062; C -0.758 1.008 0.425; H -1.837 0.872 0.475; Si 0.046 2.621 0.864; C 1.739 2.776 1.269; H 2.312 3.625 0.914; H 2.326 1.919 1.579; H 0.496 2.912 2.447; C -0.823 4.112 0.178; H -1.909 4.029 0.241; H -0.506 5.013 0.706; H -0.550 4.225 -0.874; C -0.734 2.709 2.936; H -0.692 3.579 3.594; H -1.726 2.712 2.474; H -0.616 1.787 3.503"}}, "forward_rate_at_300_°C": {"log10_per_s_in_100_Pa_of_N2": {"ωB97M-V": -20.1, "PBE0-D3(BJ)": -19.0, "r²SCAN-D4": -18.5, "ωB97M(2)": -20.6, "CCSD(T)": -20.6}, "in_ωB97M-V": {"at_high_pressure": {"log10_per_s": -20.1, "Arrhenius_energy_kJ_per_mol": 372, "log10_of_the_prefactor_per_s": 13.8}, "log10_of_the_share_of_10_Pa_of_this_reactant_that_this_step_alone_would_split_at_equilibrium": -3.8}}}, {"reaction": "vtms → SiH(CH3)3 + C2H2", "how": "H moves from C to Si through a ring of 4 atoms, and the bond between that Si and C breaks", "products_less_the_molecule": {"enthalpy_at_298_K_kJ_per_mol": {"ωB97M-V": 181.7, "PBE0-D3(BJ)": 200.8, "r²SCAN-D4": 191.9, "ωB97M(2)": 176.7, "CCSD(T)": 174.9}, "agreement": "They agree on its sign, and span 26 kJ/mol, or 14% of ωB97M-V's.", "the_same_in_plane_waves": {"rev-vdW-DF2": 180.9, "r²SCAN+rVV10": 193.3, "optB88-vdW": 178.8, "RPBE": 160.2}, "PBE0-D3(BJ)_entropy_at_298_K_and_1_bar_J_per_mol_K": 137}, "saddle": {"notes": "It's the lowest of 16 tries with the learned potential, refined in PBE0-D3(BJ). It was followed downhill to both sides in PBE0-D3(BJ).", "over_the_molecule": {"enthalpy_at_298_K_kJ_per_mol": {"ωB97M-V": 371.4, "PBE0-D3(BJ)": 366.3, "r²SCAN-D4": 356.0, "ωB97M(2)": 378.6, "CCSD(T)": 380.8}, "agreement": "They agree on its sign, and span 25 kJ/mol, or 7% of ωB97M-V's.", "the_same_in_plane_waves": {"rev-vdW-DF2": 340.8, "r²SCAN+rVV10": 355.4, "optB88-vdW": 343.4, "RPBE": 340.8}, "PBE0-D3(BJ)_entropy_at_298_K_and_1_bar_J_per_mol_K": 6}, "in_PBE0-D3(BJ)": {"imaginary_wavenumber_cm⁻¹": 409, "breaking": [{"bond": "C–H", "length_Å": 1.281, "PBE0_order": 0.54}, {"bond": "Si–C", "length_Å": 3.042, "PBE0_order": 0.14}], "forming": [{"bond": "Si–H", "length_Å": 1.647, "PBE0_order": 0.37}], "atoms_Å": "C 0.000 0.000 0.000; H 0.186 -0.123 -1.061; H -0.420 1.210 0.009; C 0.001 -0.613 1.128; H 0.183 -1.684 1.170; Si 0.620 2.324 0.633; C 2.422 1.936 0.412; H 3.022 2.812 0.676; H 2.648 1.674 -0.623; H 2.710 1.102 1.050; C 0.115 3.787 -0.417; H -0.953 3.989 -0.330; H 0.657 4.681 -0.095; H 0.351 3.619 -1.470; C -0.027 2.308 2.356; H 0.745 2.533 3.093; H -0.864 2.995 2.487; H -0.348 1.265 2.519"}}, "forward_rate_at_300_°C": {"log10_per_s_in_100_Pa_of_N2": {"ωB97M-V": -20.5, "PBE0-D3(BJ)": -20.0, "r²SCAN-D4": -19.1, "ωB97M(2)": -21.1, "CCSD(T)": -21.3}, "in_ωB97M-V": {"at_high_pressure": {"log10_per_s": -20.5, "Arrhenius_energy_kJ_per_mol": 376, "log10_of_the_prefactor_per_s": 13.8}, "log10_of_the_share_of_10_Pa_of_this_reactant_that_this_step_alone_would_split_at_equilibrium": -2.6}}}, {"reaction": "vtms → CH3CHCH2 + Si(CH3)2", "how": "an elimination", "products_less_the_molecule": {"enthalpy_at_298_K_kJ_per_mol": {"ωB97M-V": 257.0, "PBE0-D3(BJ)": 266.0, "r²SCAN-D4": 274.7, "ωB97M(2)": 260.3, "CCSD(T)": 258.6}, "agreement": "They agree on its sign, and span 18 kJ/mol, or 7% of ωB97M-V's.", "the_same_in_plane_waves": {"rev-vdW-DF2": 243.6, "r²SCAN+rVV10": 276.1, "optB88-vdW": 247.3, "RPBE": 222.6}, "PBE0-D3(BJ)_entropy_at_298_K_and_1_bar_J_per_mol_K": 172}, "saddle": "In 48 tries the learned potential found no saddle that joins these, which doesn't show that there is none. It has no rate."}], "these_channels_together": {"conditions": "10 Pa of the vapour in 100 Pa of N2. In ωB97M-V at 300 °C the fastest is vtms → Si(CH3)2(CHCH2) + CH3, which has only a ceiling. It's for single molecules, with no oligomer counted.", "fastest_of_them_at_300_°C": "the same in every method", "log10_of_the_ceiling_on_the_forward_rate_per_s": {"100 °C": {"ωB97M-V": -35.2, "PBE0-D3(BJ)": -31.8, "r²SCAN-D4": -29.2, "ωB97M(2)": -35.1, "CCSD(T)": -33.8}, "200 °C": {"ωB97M-V": -23.8, "PBE0-D3(BJ)": -21.1, "r²SCAN-D4": -19.1, "ωB97M(2)": -23.7, "CCSD(T)": -22.7}, "300 °C": {"ωB97M-V": -16.4, "PBE0-D3(BJ)": -14.1, "r²SCAN-D4": -12.5, "ωB97M(2)": -16.3, "CCSD(T)": -15.4}, "400 °C": {"ωB97M-V": -11.1, "PBE0-D3(BJ)": -9.2, "r²SCAN-D4": -7.8, "ωB97M(2)": -11.1, "CCSD(T)": -10.4}}, "spread_across_methods_in_powers_of_ten": {"100 °C": 6.0, "200 °C": 4.7, "300 °C": 3.9, "400 °C": 3.3}, "°C_at_which_the_ceiling_on_the_forward_rate_reaches_0.01_per_s": {"ωB97M-V": 700, "PBE0-D3(BJ)": 635, "r²SCAN-D4": 590, "ωB97M(2)": 695, "CCSD(T)": 675}, "°C_at_which_vtms → Si(CH3)2(CHCH2) + CH3_alone_would_split_1%_of_10_Pa_of_its_reactant_at_equilibrium": {"ωB97M-V": "over 800", "PBE0-D3(BJ)": "over 800", "r²SCAN-D4": 790, "ωB97M(2)": "over 800", "CCSD(T)": "over 800"}}, "species": [{"species": "vtms", "spin_in_ωB97M-V": "singlet", "in_PBE0-D3(BJ)": {"bond_lengths_Å": {"C–H": [1.09], "C–C": [1.33], "Si–C": [1.87, 1.88]}, "dipole_moment_D": 0.17, "highest_filled_level_eV": -7.61, "orbital_gap_eV": 7.38, "zero_point_energy_kJ_per_mol": 402.2, "entropy_at_298_K_J_per_mol_K": 394, "atoms_Å": "C 0.000 0.000 0.000; H -0.329 -0.974 -0.350; H -0.285 0.846 -0.619; C 0.708 0.157 1.115; H 0.954 -0.743 1.680; Si 1.306 1.800 1.775; C 3.177 1.765 1.887; H 3.562 2.700 2.302; H 3.626 1.622 0.902; H 3.517 0.950 2.531; C 0.756 3.176 0.630; H -0.332 3.219 0.551; H 1.100 4.142 1.006; H 1.164 3.046 -0.375; C 0.590 2.063 3.487; H 0.945 3.002 3.920; H -0.501 2.098 3.455; H 0.879 1.255 4.162"}}, {"species": "Si(CH3)2(CHCH2)", "spin_in_ωB97M-V": "doublet", "in_PBE0-D3(BJ)": {"bond_lengths_Å": {"C–H": [1.08, 1.09], "C–C": [1.34], "Si–C": [1.84, 1.88]}, "atoms_Å": "C 0.000 0.000 0.000; H 1.074 -0.153 0.026; H -0.529 -0.186 0.930; C -0.637 0.396 -1.107; H -0.038 0.554 -2.003; Si -2.465 0.600 -1.260; C -3.309 0.666 0.413; H -4.391 0.747 0.295; H -3.103 -0.231 0.999; H -2.963 1.534 0.985; C -2.914 2.062 -2.346; H -2.635 3.002 -1.860; H -3.986 2.089 -2.547; H -2.392 2.009 -3.303"}}, {"species": "CH3", "spin_in_ωB97M-V": "doublet", "in_PBE0-D3(BJ)": {"bond_lengths_Å": {"C–H": [1.08]}, "atoms_Å": "C 0.000 0.000 0.000; H 0.208 0.568 0.894; H -0.318 -1.029 0.076; H 0.110 0.460 -0.970"}}, {"species": "Si(CH3)3", "spin_in_ωB97M-V": "doublet", "in_PBE0-D3(BJ)": {"bond_lengths_Å": {"C–H": [1.09, 1.1], "Si–C": [1.88]}, "atoms_Å": "C 0.000 0.000 0.000; H 1.050 0.109 0.295; H -0.268 -1.054 0.095; H -0.608 0.569 0.706; Si -0.247 0.610 -1.760; C 0.196 2.431 -1.889; H 1.249 2.584 -1.628; H -0.409 3.035 -1.211; H 0.044 2.805 -2.903; C 0.790 -0.403 -2.954; H 1.854 -0.301 -2.713; H 0.646 -0.071 -3.984; H 0.534 -1.462 -2.902"}}, {"species": "CH2CH", "spin_in_ωB97M-V": "doublet", "in_PBE0-D3(BJ)": {"bond_lengths_Å": {"C–H": [1.08, 1.09], "C–C": [1.3]}, "atoms_Å": "C 0.000 0.000 0.000; H -0.295 -0.406 0.955; C 0.693 -0.365 -1.039; H 0.829 0.285 -1.900; H 1.172 -1.344 -1.094"}}, {"species": "C2H4", "spin_in_ωB97M-V": "singlet", "in_PBE0-D3(BJ)": {"bond_lengths_Å": {"C–H": [1.08], "C–C": [1.32]}, "atoms_Å": "C 0.000 0.000 0.000; H 0.339 -0.491 0.905; H 0.673 0.726 -0.442; C -1.177 -0.274 -0.539; H -1.516 0.216 -1.444; H -1.849 -1.000 -0.097"}}, {"species": "Si(CH2)(CH3)2", "spin_in_ωB97M-V": "singlet", "in_PBE0-D3(BJ)": {"bond_lengths_Å": {"C–H": [1.08, 1.09], "Si–C": [1.7, 1.86]}, "atoms_Å": "C 0.000 0.000 0.000; H 0.806 0.172 -0.703; H -0.935 -0.333 -0.435; Si 0.188 0.237 1.671; C -1.183 -0.053 2.896; H -0.898 -0.814 3.627; H -1.413 0.861 3.448; H -2.087 -0.386 2.385; C 1.784 0.809 2.439; H 2.545 0.961 1.673; H 1.643 1.749 2.978; H 2.157 0.075 3.157"}}, {"species": "SiH(CH3)3", "spin_in_ωB97M-V": "singlet", "in_PBE0-D3(BJ)": {"bond_lengths_Å": {"C–H": [1.09], "Si–C": [1.87], "Si–H": [1.49]}, "atoms_Å": "C 0.000 0.000 0.000; H -1.045 -0.303 -0.106; H 0.044 0.793 0.749; H 0.559 -0.855 0.384; Si 0.692 0.579 -1.642; H 2.116 0.980 -1.445; C 0.628 -0.808 -2.899; H 1.195 -1.676 -2.559; H -0.403 -1.127 -3.070; H 1.043 -0.491 -3.858; C -0.267 2.064 -2.263; H -1.318 1.808 -2.418; H 0.134 2.424 -3.213; H -0.226 2.889 -1.548"}}, {"species": "C2H2", "spin_in_ωB97M-V": "singlet", "in_PBE0-D3(BJ)": {"bond_lengths_Å": {"C–H": [1.06], "C–C": [1.2]}, "atoms_Å": "C 0.000 0.000 0.000; H 0.705 0.551 0.575; C -0.793 -0.620 -0.647; H -1.498 -1.171 -1.223"}}, {"species": "Si(CH2)(CH3)(CHCH2)", "spin_in_ωB97M-V": "singlet", "in_PBE0-D3(BJ)": {"bond_lengths_Å": {"C–H": [1.08, 1.09], "C–C": [1.33], "Si–C": [1.7, 1.84, 1.86]}, "atoms_Å": "C 0.000 0.000 0.000; H -0.343 -0.465 0.919; H -0.776 0.344 -0.677; C 1.295 0.142 -0.283; H 2.028 -0.222 0.433; Si 1.920 0.923 -1.826; C 3.586 1.074 -2.130; H 4.331 0.718 -1.429; H 3.976 1.531 -3.031; C 0.596 1.514 -2.990; H -0.041 2.265 -2.516; H -0.043 0.691 -3.314; H 1.057 1.961 -3.871"}}, {"species": "CH4", "spin_in_ωB97M-V": "singlet", "in_PBE0-D3(BJ)": {"bond_lengths_Å": {"C–H": [1.09]}, "atoms_Å": "C 0.000 0.000 0.000; H 0.445 -0.873 -0.475; H -1.022 0.125 -0.354; H -0.004 -0.137 1.080; H 0.582 0.885 -0.251"}}, {"species": "CH3CHCH2", "spin_in_ωB97M-V": "singlet", "in_PBE0-D3(BJ)": {"bond_lengths_Å": {"C–H": [1.08, 1.09], "C–C": [1.32, 1.49]}, "atoms_Å": "C 0.000 0.000 0.000; H 0.525 0.502 0.806; H -0.525 0.626 -0.711; C 0.003 -1.321 -0.107; H -0.538 -1.779 -0.932; C 0.697 -2.253 0.824; H 1.432 -2.864 0.292; H 1.212 -1.713 1.619; H -0.012 -2.948 1.284"}}, {"species": "Si(CH3)2", "spin_in_ωB97M-V": "singlet", "in_PBE0-D3(BJ)": {"bond_lengths_Å": {"C–H": [1.09, 1.1], "Si–C": [1.9]}, "atoms_Å": "C 0.000 0.000 0.000; H -0.207 0.007 1.075; H 1.074 0.082 -0.169; H -0.465 0.908 -0.412; Si -0.803 -1.454 -0.915; C -2.449 -1.470 0.026; H -2.237 -1.945 0.995; H -2.833 -0.470 0.249; H -3.225 -2.062 -0.462"}}], "relaxed_again_in_plane_waves": {"method": "From the same search, relaxed in rev-vdW-DF2 with the spin held, and with vibrations by finite differences. Its entropy is harmonic, at 1 bar, with softer modes raised to 50 cm⁻¹.", "species": [{"species": "vtms", "in_rev-vdW-DF2": {"spin": "singlet", "entropy_at_298_K_J_per_mol_K": 401, "wavenumbers_cm⁻¹_(imaginary_as_negative)": "68 145 153 165 168 170 196 215 219 347 507 566 658 662 677 679 746 753 834 835 853 945 994 1012 1237 1238 1246 1259 1400 1403 1407 1409 1416 1416 1426 1604 2938 2938 2941 2992 3009 3011 3013 3016 3016 3017 3020 3093"}}]}, "notes_on_the_results": {"doubts": ["The total lacks vtms → CH3CHCH2 + Si(CH3)2, which has no rate but may be faster."]}, "run_times": ["search over shapes, conformers and spins, with the learned potential OrbMol-v2, 13 runs (4 to 18 atoms): 12 to 45 s each on 4 vCPUs (AMD EPYC, Intel Xeon).", "rev-vdW-DF2 relaxations and vibrations in plane waves, in the DFT code (18 atoms): 852 s on 8 vCPUs (AMD EPYC).", "single points in four functionals in plane waves, in the DFT code, 17 runs (4 to 18 atoms): 61 to 215 s each on 8 vCPUs (AMD EPYC).", "PBE0-D3(BJ) relaxations and vibrations, in the DFT code (18 atoms): 43 s on 8 vCPUs (AMD EPYC).", "single points in four functionals, with PBE0's charges and bond orders, in the DFT code, 4 runs (18 atoms): 43 to 90 s each on 8 vCPUs (AMD EPYC).", "survey of the ways to fall apart, with the learned potential OrbMol-v2 (18 atoms): 37 s on 4 vCPUs (Intel Xeon).", "CCSD(T) in a triple-zeta basis, and MP2 in a quadruple-zeta one, in the DFT code, 8 runs (13 to 18 atoms): 20 to 144 s each on 16 vCPUs (AMD EPYC).", "PBE0-D3(BJ) relaxations and vibrations, in the DFT code, 12 runs (4 to 14 atoms): 8 to 89 s each on 4 vCPUs (AMD EPYC).", "single points in four functionals, with PBE0's charges and bond orders, in the DFT code, 12 runs (4 to 14 atoms): 8 to 76 s each on 4 vCPUs (AMD EPYC).", "CCSD(T) in a triple-zeta basis, and MP2 in a quadruple-zeta one, in the DFT code, 5 runs (4 to 6 atoms): 4 to 9 s each on 4 vCPUs (AMD EPYC).", "search for a saddle point, with the learned potential OrbMol-v2, 5 runs (18 atoms): 194 to 323 s each on 4 vCPUs (AMD EPYC, Intel Xeon).", "CCSD(T) in a triple-zeta basis, and MP2 in a quadruple-zeta one, in the DFT code, 3 runs (9 to 12 atoms): 7 to 29 s each on 8 vCPUs (AMD EPYC).", "PBE0-D3(BJ) saddle search and vibrations, in the DFT code, 3 runs (18 atoms): 72 to 257 s each on 8 vCPUs (AMD EPYC)."]}